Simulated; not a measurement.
{"formula": "Sn2MoO6", "space_group": "P4_2/mnm", "property": "electric field gradients and quadrupole couplings", "method": {"name": "r²SCAN+U (U = 2.7 eV on Mo)", "program": "dft", "known_error": "In our tests on 74 crystals, none a known magnet or with a U, 83 quadrupole couplings lay typically 10% from the measured ones, but small ones can be far off, and in four salts with nearly degenerate d orbitals Fe's Mössbauer splittings were mostly 1.6 to 3 times too large."}, "notes": ["The gradients are for atoms at rest. Vzz is the tensor's principal value of largest size. A coupling is the size of eQVzz/h, for the isotope's tabulated quadrupole moment Q (Stone, IAEA, INDC(NDS)-0833, 2021). A site's number counts its element's sites in the structure's order.", "Spin–orbit coupling is left out, which can move the gradients at and beside Sn. In our tests it moved some heavy elements' by next to nothing, and Bi's in Bi₂Se₃ by over half.", "The gradients are those of the magnetic state, whose order, uneven filling of the orbitals or slight distortion can give a site a gradient or an asymmetry that the structure's symmetry forbids. Where it makes a site's atoms differ, the largest is given. An NQR line leaves out the hyperfine field of that order, which would split it.", "The remaining notes are on the crystal's structure and ground state.", "The gap in r²SCAN+U may be too narrow, but a U on Mo or W can also open a gap in a crystal that is really a metal.", "r²SCAN+U can choose the wrong magnetic order, or give one to a crystal that really has none."], "caution": "The crystal's structure or ground state is in some doubt; see the notes after the results.", "values": {"sites": {"Sn": {"Vzz_1e21_V_per_m2": 6.58, "asymmetry": 0.08}, "Mo": {"Vzz_1e21_V_per_m2": -18.4, "asymmetry": 0.71, "isotope": "95Mo", "quadrupole_coupling_size_MHz": 9.77, "highest_NQR_line_MHz": 2.71}, "O1": {"Vzz_1e21_V_per_m2": -6.69, "asymmetry": 0.08, "Vzz_axis": "at right angles to c", "isotope": "17O", "quadrupole_coupling_size_MHz": 4.14, "highest_NQR_line_MHz": 1.24}, "O2": {"Vzz_1e21_V_per_m2": -8.49, "asymmetry": 0.4, "Vzz_axis": "at right angles to c", "isotope": "17O", "quadrupole_coupling_size_MHz": 5.26, "highest_NQR_line_MHz": 1.53}}}, "structure": {"cell": {"a": 4.725, "c": 9.626}, "sites": [["Sn", "4e", 0, 0, 0.3329], ["Mo", "2a", 0, 0, 0], ["O", "4f", 0.3011, 0.3011, 0], ["O", "8j", 0.3061, 0.3061, 0.3344]], "relaxed_in": "r²SCAN+U (U = 2.7 eV on Mo)", "starting_structure": "a calculated one from the Alexandria database"}, "ground_state": {"method": "r²SCAN+U", "program": "dft", "energy_above_hull_meV_per_atom": 17, "magnetic_order": "antiferromagnetic"}, "notes_on_the_results": {"notes": ["By Löwdin's projections, O1's p orbital along the axis of Vzz holds 1.79 electrons, and the two across it 1.63 each on average; O2's p orbital along the axis of Vzz holds 1.83 electrons, and the two across it 1.62 each on average. These counts move charge from anions to cations, so they compare only between sites with like neighbours, and to about 0.03 electron. They can explain a change of tens of percent in a gradient, but no smaller one.", "The remaining notes are on the crystal's structure and ground state.", "The electrons with a U may settle in several states, and this is the lowest that a search found in this cell."]}, "run_times": {"this_property": ["r²SCAN+U single point with electric field gradients (36 atoms, 96 k-points, spin-polarised): 28 s on 16 vCPUs (AMD EPYC).", "r²SCAN+U single point (36 atoms, 96 k-points, spin-polarised): 1.8 min on 16 vCPUs (AMD EPYC).", "Together these used 37 vCPU-minutes."]}}